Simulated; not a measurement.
{"formula": "C12H18N6O", "space_group": "C2/c", "property": "orbital make-up of the electronic states", "method": {"name": "r²SCAN+rVV10, with Löwdin's projections of the states", "program": "our DFT code", "known_error": "In our tests on 61 crystals, our DFT code and VASP agreed within 0.05 eV on a centre and 1 point on a share nine times in ten, but another choice of orbitals often changes a share by 10 to 60% of itself, and typically moves a centre by 0.1 eV, or by 0.3 for an early metal's d and 0.7 for a metal's p."}, "notes": ["Our DFT code projects the states on free atoms' orbitals, made orthogonal by Löwdin's method, and our own script averages over energy, so counts and shares are approximate.", "A shell's centre is the mean energy of the middle 80% of its filled states, over all its element's atoms, and its marks are the means around their 10% and 90% points. Its count includes its share of the bonds, so a formally empty shell has one too.", "What a shell has below the lowest energy that is counted, as in the 2s bands of N, O and F, is left out, so its count can be short.", "Energies are from the valence-band top, and states are counted down to −12 eV. A shell may have gaps between its marks, so its centre is a mean and needn't be a level. Weight in a distant band can pull a mark far out, and the centre too.", "The shares of the highest filled and the lowest empty state are means over any states that are degenerate with them. Those within 0.3 eV can differ, since a flatter band nearby can outweigh that state.", "The rest of the states lies in shells that aren't named, such as most elements' outer s, or in no orbital, as between the atoms.", "The remaining notes are on the crystal's structure and ground state.", "In a crystal of molecules, the gap in r²SCAN+rVV10 was typically 35 to 45% narrower than by G₀W₀ in our tests."], "structure": {"cell": {"a": 9.245, "b": 12.004, "c": 11.596, "beta": 96.54}, "sites": [["C", "8f", 0.0298, 0.1361, 0.0946], ["C", "8f", 0.1201, 0.1246, 0.3837], ["C", "8f", 0.1541, 0.3422, 0.6482], ["C", "8f", 0.1882, 0.3263, 0.3537], ["C", "8f", 0.1757, 0.4551, 0.6376], ["C", "8f", 0.2438, 0.224, 0.0596], ["H", "8f", 0.0628, 0.0782, 0.8012], ["H", "8f", 0.0615, 0.2923, 0.6641], ["H", "8f", 0.0844, 0.0558, 0.085], ["H", "8f", 0.0979, 0.4782, 0.1405], ["H", "8f", 0.1193, 0.341, 0.2724], ["H", "8f", 0.1332, 0.3561, 0.4257], ["H", "8f", 0.1892, 0.2269, 0.8751], ["H", "8f", 0.2136, 0.3617, 0.939], ["H", "8f", 0.2077, 0.1322, 0.6495], ["O", "4e", 0, 0.8723, 0.25], ["N", "8f", 0.0943, 0.229, 0.085], ["N", "8f", 0.1842, 0.0249, 0.3816], ["N", "8f", 0.2163, 0.2074, 0.3656]], "relaxed_in": "r²SCAN+rVV10", "starting_structure": "a measured one from the Crystallography Open Database"}, "values": {"filled_shells": {"C 2p": {"electrons_per_atom": 2.8, "centre_eV": -5.32, "lower_mark_eV": -9.4, "upper_mark_eV": -1.2}, "H 1s": {"electrons_per_atom": 0.7, "centre_eV": -5.77, "lower_mark_eV": -9.6, "upper_mark_eV": -2.1}, "O 2p": {"electrons_per_atom": 5.0, "centre_eV": -3.54, "lower_mark_eV": -7.4, "upper_mark_eV": -1.4}, "N 2p": {"electrons_per_atom": 3.4, "centre_eV": -4.08, "lower_mark_eV": -9.2, "upper_mark_eV": -0.8}}, "shares_within_0.3_eV_of_the_valence_band_top_percent": {"C 2p": 71, "N 2p": 25, "H 1s": 2, "the rest": 1}, "shares_within_0.3_eV_of_the_conduction_band_bottom_percent": {"N 2p": 51, "C 2p": 42, "H 1s": 3, "the rest": 4}, "shares_of_the_highest_filled_state_percent": {"C 2p": 70, "N 2p": 26, "H 1s": 3, "the rest": 1}, "shares_of_the_lowest_empty_state_percent": {"N 2p": 50, "C 2p": 43, "H 1s": 2, "the rest": 4}}, "ground_state": {"method": "r²SCAN+rVV10", "program": "our DFT code", "energy_above_hull_meV_per_atom": 199, "magnetic_order": "none"}, "notes_on_the_results": {"notes": ["The remaining notes are on the crystal's structure and ground state.", "Its volume ends 6% smaller than in the measured structure from which it began. The calculation leaves out thermal and zero-point expansion."]}, "run_times": {"this_property": ["Our DFT code, r²SCAN+rVV10 single point with density of states (74 atoms, 48 k-points, 320-point k-mesh for the density of states): 75 s on 16 vCPUs (AMD EPYC)."]}}